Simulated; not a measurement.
{"formula": "C10H12ClNO2", "space_group": "P-1", "property": "orbital make-up of the electronic states", "method": {"name": "r²SCAN+rVV10, with Löwdin's projections of the states", "program": "our DFT code", "known_error": "In our tests on 61 crystals, our DFT code and VASP agreed within 0.05 eV on a centre and 1 point on a share nine times in ten, but another choice of orbitals often changes a share by 10 to 60% of itself, and typically moves a centre by 0.1 eV, or by 0.3 for an early metal's d and 0.7 for a metal's p."}, "notes": ["Our DFT code projects the states on free atoms' orbitals, made orthogonal by Löwdin's method, and our own script averages over energy, so counts and shares are approximate.", "A shell's centre is the mean energy of the middle 80% of its filled states, over all its element's atoms, and its marks are the means around their 10% and 90% points. Its count includes its share of the bonds, so a formally empty shell has one too.", "Energies are from the valence-band top, and states are counted down to −12 eV. A shell may have gaps between its marks, so its centre is a mean and needn't be a level. Weight in a distant band can pull a mark far out, and the centre too.", "The shares of the highest filled and the lowest empty state are means over any states that are degenerate with them. Those within 0.3 eV can differ, since a flatter band nearby can outweigh that state.", "The rest of the states lies in shells that aren't named, such as most elements' outer s, or in no orbital, as between the atoms.", "The remaining notes are on the crystal's structure and ground state.", "In a crystal of molecules, the gap in r²SCAN+rVV10 was typically 35 to 45% narrower than by G₀W₀ in our tests."], "caution": "Some of these results are doubtful; see the notes after them.", "structure": {"cell": {"a": 5.216, "b": 7.132, "c": 13.831, "alpha": 78.28, "beta": 89.35, "gamma": 74.32}, "sites": [["C", "2i", 0.0183, 0.4764, 0.1803], ["C", "2i", 0.0188, 0.6309, 0.6432], ["C", "2i", 0.016, 0.9599, 0.8751], ["C", "2i", 0.0425, 0.7637, 0.4654], ["C", "2i", 0.1298, 0.3662, 0.2714], ["C", "2i", 0.1432, 0.0971, 0.6172], ["C", "2i", 0.1885, 0.954, 0.7876], ["C", "2i", 0.2459, 0.4092, 0.827], ["C", "2i", 0.2831, 0.5108, 0.6522], ["C", "2i", 0.3959, 0.4004, 0.7438], ["H", "2i", 0.0396, 0.8925, 0.1075], ["H", "2i", 0.1243, 0.6216, 0.4425], ["H", "2i", 0.1344, 0.4719, 0.1149], ["H", "2i", 0.1649, 0.0809, 0.1389], ["H", "2i", 0.1237, 0.8535, 0.9394], ["H", "2i", 0.2123, 0.8252, 0.4727], ["H", "2i", 0.282, 0.1614, 0.4459], ["H", "2i", 0.2532, 0.8058, 0.771], ["H", "2i", 0.3338, 0.274, 0.2782], ["H", "2i", 0.3632, 1.0067, 0.7967], ["H", "2i", 0.4035, 0.5048, 0.5879], ["H", "2i", 0.3992, 0.6901, 0.2501], ["O", "2i", 0.0272, 0.0875, 0.7029], ["O", "2i", 0.3698, 0.0039, 0.6059], ["N", "2i", 0.1007, 0.2595, 0.4459], ["Cl", "2i", 0.389, 0.2756, 0.9426]], "relaxed_in": "r²SCAN+rVV10", "starting_structure": "a measured one from the Crystallography Open Database"}, "values": {"filled_shells": {"C 2p": {"electrons_per_atom": 2.7, "centre_eV": -5.75, "lower_mark_eV": -9.8, "upper_mark_eV": -2.1}, "H 1s": {"electrons_per_atom": 0.7, "centre_eV": -6.3, "lower_mark_eV": -10.7, "upper_mark_eV": -3.5}, "O 2p": {"electrons_per_atom": 4.5, "centre_eV": -5.12, "lower_mark_eV": -9.2, "upper_mark_eV": -2.3}, "N 2p": {"electrons_per_atom": 3.7, "centre_eV": -5.64, "lower_mark_eV": -10.3, "upper_mark_eV": -0.2}, "Cl 3p": {"electrons_per_atom": 5.1, "centre_eV": -3.79, "lower_mark_eV": -7.2, "upper_mark_eV": -2.2}}, "shares_within_0.3_eV_of_the_valence_band_top_percent": {"C 2p": 51, "N 2p": 34, "Cl 3p": 8, "H 1s": 4, "the rest": 2}, "shares_within_0.3_eV_of_the_conduction_band_bottom_percent": {"C 2p": 85, "O 2p": 4, "H 1s": 2, "N 2p": 1, "the rest": 8}, "shares_of_the_highest_filled_state_percent": {"C 2p": 48, "N 2p": 38, "Cl 3p": 9, "H 1s": 4, "the rest": 2}, "shares_of_the_lowest_empty_state_percent": {"C 2p": 81, "O 2p": 6, "H 1s": 2, "N 2p": 2, "the rest": 10}}, "ground_state": {"method": "r²SCAN+rVV10", "program": "our DFT code", "energy_above_hull_meV_per_atom": 218, "magnetic_order": "none"}, "notes_on_the_results": {"notes": ["What a shell has below the lowest energy that is counted, as in the 2s bands of N, O and F, is left out, so its count can be short. That limit may run through a band here, so the marks and centres of H 1s and N 2p may depend on it.", "The remaining notes are on the crystal's structure and ground state.", "Its volume ends 9% smaller than in the measured structure from which it began. The calculation leaves out thermal and zero-point expansion."]}, "run_times": {"this_property": ["Our DFT code, r²SCAN+rVV10 single point with density of states (52 atoms, 60 k-points, 396-point k-mesh for the density of states): 94 s on 16 vCPUs (AMD EPYC)."]}}